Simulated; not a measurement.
{"series": "Core levels after adsorption of the compounds M(NMe2)4 on Mo(110), with half a layer of O in threefold hollows (2×1)", "what_changes": "the central atom M", "about": "These values are gathered from the members' own records, and the series may have further members that aren't given here. A pair of members is compared in the methods that have both. The methods disagree on it if two put it in opposite orders, each by more than any stated margin, and it's otherwise too close to tell if one is within that margin. Signs are counted likewise. A percentage is null where the mean size is within the margin. Agreement between methods doesn't show that they're right.", "quantities": [{"quantity": "shift of the named atom's line from the free molecule's, in eV", "methods_and_checks": ["Plane-wave PAW DFT in VASP 6.6.1, as the difference of total energies with and without a core hole, corrected on a surface for the hole's periodic images. Each functional takes the same structure, which r²SCAN+rVV10 in our DFT code relaxed, mostly from a learned potential's proposal. Each element's binding energies are tied to one measured line, so the functionals' agreement on their size shows little, and it's their changes between members that test them. The runs have a frozen core, and on our test molecules r²SCAN's 2p shifts of Al, Si, P and S were on average 6 to 7% larger than all-electron PySCF's, by up to 0.6 eV, and some metals' were off by as large a share or more. A small shift whose initial- and final-state parts nearly cancel can be off by a larger one. A member with unlike atoms of an element gives the sort that its note names. Unless the quantity names an element, that atom can be of another element from one member to the next, as the one that binds comes first. Outside metals each face has its own zero, its vacuum level, so a change of binding energy between faces includes that of their potentials, and spectra wouldn't show it as it stands. Members can differ in their site and coverage, and their own records have the known errors."], "members": [{"member": "Ti(NMe2)4", "note": "2p3/2 of Ti in Ti(NMe2)4, bonded to 4 N, and to 2 O of the surface; counted from free Ti(NMe2)4's Ti bonded to 4 N; its own record has a doubt; its sort is unchecked against measurements. The runs have no spin, and for such a Ti cases with and without spin compare poorly.", "RPBE": -0.07, "PBEsol": 0.2}, {"member": "Zr(NMe2)4", "note": "3d5/2 of Zr in Zr(NMe2)4, bonded to 4 N, and to 2 O of the surface; counted from free Zr(NMe2)4's Zr bonded to 4 N; its own record has a doubt; its sort is unchecked against measurements", "r²SCAN": 0.7, "RPBE": 0.52, "PBEsol": 0.73}, {"member": "Sn(NMe2)4", "note": "3d5/2 of Sn in Sn(NMe2)4, bonded to 4 N, and to 2 O of the surface; counted from free Sn(NMe2)4's Sn bonded to 4 N; its sort is unchecked against measurements", "r²SCAN": -0.19, "RPBE": -0.37, "PBEsol": -0.23}, {"member": "Hf(NMe2)4", "note": "4f7/2 of Hf in Hf(NMe2)4, bonded to 4 N, and to 2 O of the surface; counted from free Hf(NMe2)4's Hf bonded to 4 N; its own record has a doubt; its sort is unchecked against measurements", "r²SCAN": 0.82, "RPBE": 0.65, "PBEsol": 0.81}]}, {"quantity": "N 1s binding energy from the Fermi level, in eV", "methods_and_checks": ["Plane-wave PAW DFT in VASP 6.6.1, as the difference of total energies with and without a core hole, corrected on a surface for the hole's periodic images. Each functional takes the same structure, which r²SCAN+rVV10 in our DFT code relaxed, mostly from a learned potential's proposal. Each element's binding energies are tied to one measured line, so the functionals' agreement on their size shows little, and it's their changes between members that test them. The runs have a frozen core, and on our test molecules r²SCAN's 2p shifts of Al, Si, P and S were on average 6 to 7% larger than all-electron PySCF's, by up to 0.6 eV, and some metals' were off by as large a share or more. A small shift whose initial- and final-state parts nearly cancel can be off by a larger one. A member with unlike atoms of an element gives the sort that its note names. Unless the quantity names an element, that atom can be of another element from one member to the next, as the one that binds comes first. Outside metals each face has its own zero, its vacuum level, so a change of binding energy between faces includes that of their potentials, and spectra wouldn't show it as it stands. Members can differ in their site and coverage, and their own records have the known errors."], "members": [{"member": "Ti(NMe2)4", "note": "1s of N in Ti(NMe2)4, bonded to 2 C and Ti, and to Mo of the surface; its sort is unchecked against measurements", "r²SCAN": 397.81, "RPBE": 397.86, "PBEsol": 398.01}, {"member": "Zr(NMe2)4", "note": "1s of N in Zr(NMe2)4, bonded to 2 C and Zr, and to 2 Mo of the surface; its own record has a doubt; its sort is unchecked against measurements", "r²SCAN": 398.45, "RPBE": 398.5, "PBEsol": 398.66}, {"member": "Sn(NMe2)4", "note": "1s of N in Sn(NMe2)4, bonded to 2 C and Sn, and to Mo of the surface; its sort is unchecked against measurements", "r²SCAN": 398.41, "RPBE": 398.46, "PBEsol": 398.6}, {"member": "Hf(NMe2)4", "note": "1s of N in Hf(NMe2)4, bonded to 2 C and Hf, and to 2 Mo of the surface; its own record has a doubt; its sort is unchecked against measurements", "r²SCAN": 398.41, "RPBE": 398.46, "PBEsol": 398.62}], "agreement": {"margin": 0.1, "all methods": {"on_each_member's_sign": {"agree": 4, "disagree": 0}, "on_each_pair's_order": {"agree": 3, "disagree": 0, "too_close_to_tell": 3}}, "RPBE against r²SCAN": {"on_each_member's_sign": {"agree": 4, "disagree": 0}, "on_each_pair's_order": {"agree": 3, "disagree": 0, "too_close_to_tell": 3}, "mean_difference": 0.05, "mean_absolute_difference_as_percent_of_the_mean_size": 0.0, "mean_absolute_difference_in_changes_between_members_as_percent_of_their_mean_size": 0.0}, "PBEsol against r²SCAN": {"on_each_member's_sign": {"agree": 4, "disagree": 0}, "on_each_pair's_order": {"agree": 3, "disagree": 0, "too_close_to_tell": 3}, "mean_difference": 0.203, "mean_absolute_difference_as_percent_of_the_mean_size": 0.1, "mean_absolute_difference_in_changes_between_members_as_percent_of_their_mean_size": 3.6}}}, {"quantity": "C 1s binding energy from the Fermi level, in eV", "methods_and_checks": ["Plane-wave PAW DFT in VASP 6.6.1, as the difference of total energies with and without a core hole, corrected on a surface for the hole's periodic images. Each functional takes the same structure, which r²SCAN+rVV10 in our DFT code relaxed, mostly from a learned potential's proposal. Each element's binding energies are tied to one measured line, so the functionals' agreement on their size shows little, and it's their changes between members that test them. The runs have a frozen core, and on our test molecules r²SCAN's 2p shifts of Al, Si, P and S were on average 6 to 7% larger than all-electron PySCF's, by up to 0.6 eV, and some metals' were off by as large a share or more. A small shift whose initial- and final-state parts nearly cancel can be off by a larger one. A member with unlike atoms of an element gives the sort that its note names. Unless the quantity names an element, that atom can be of another element from one member to the next, as the one that binds comes first. Outside metals each face has its own zero, its vacuum level, so a change of binding energy between faces includes that of their potentials, and spectra wouldn't show it as it stands. Members can differ in their site and coverage, and their own records have the known errors."], "members": [{"member": "Ti(NMe2)4", "note": "1s of C in Ti(NMe2)4, bonded to 3 H and N; its sort is unchecked against measurements", "r²SCAN": 285.08, "RPBE": 285.08, "PBEsol": 285.03}, {"member": "Zr(NMe2)4", "note": "1s of C in Zr(NMe2)4, bonded to 3 H and N; its own record has a doubt; its sort is unchecked against measurements", "r²SCAN": 285.27, "RPBE": 285.26, "PBEsol": 285.2}, {"member": "Sn(NMe2)4", "note": "1s of C in Sn(NMe2)4, bonded to 3 H and N; its own record has a doubt; its sort is unchecked against measurements. With a hole in every cell the work function is under 2 eV, so the species probably draws too many electrons.", "r²SCAN": 285.81, "RPBE": 285.9, "PBEsol": 285.82}, {"member": "Hf(NMe2)4", "note": "1s of C in Hf(NMe2)4, bonded to 3 H and N; its own record has a doubt; its sort is unchecked against measurements. With a hole in every cell the work function is under 2 eV, so the species probably draws too many electrons.", "r²SCAN": 286.19, "RPBE": 286.16, "PBEsol": 286.12}], "agreement": {"margin": 0.1, "all methods": {"on_each_member's_sign": {"agree": 4, "disagree": 0}, "on_each_pair's_order": {"agree": 6, "disagree": 0}}, "RPBE against r²SCAN": {"on_each_member's_sign": {"agree": 4, "disagree": 0}, "on_each_pair's_order": {"agree": 6, "disagree": 0}, "mean_difference": 0.0125, "mean_absolute_difference_as_percent_of_the_mean_size": 0.0, "mean_absolute_difference_in_changes_between_members_as_percent_of_their_mean_size": 9.6}, "PBEsol against r²SCAN": {"on_each_member's_sign": {"agree": 4, "disagree": 0}, "on_each_pair's_order": {"agree": 6, "disagree": 0}, "mean_difference": -0.045, "mean_absolute_difference_as_percent_of_the_mean_size": 0.0, "mean_absolute_difference_in_changes_between_members_as_percent_of_their_mean_size": 6.7}}}, {"quantity": "shift from the substrate's own line, of a surface atom that the species has changed, in eV", "methods_and_checks": ["Plane-wave PAW DFT in VASP 6.6.1, as the difference of total energies with and without a core hole, corrected on a surface for the hole's periodic images. Each functional takes the same structure, which r²SCAN+rVV10 in our DFT code relaxed, mostly from a learned potential's proposal. Each element's binding energies are tied to one measured line, so the functionals' agreement on their size shows little, and it's their changes between members that test them. The runs have a frozen core, and on our test molecules r²SCAN's 2p shifts of Al, Si, P and S were on average 6 to 7% larger than all-electron PySCF's, by up to 0.6 eV, and some metals' were off by as large a share or more. A small shift whose initial- and final-state parts nearly cancel can be off by a larger one. A member with unlike atoms of an element gives the sort that its note names. Unless the quantity names an element, that atom can be of another element from one member to the next, as the one that binds comes first. Outside metals each face has its own zero, its vacuum level, so a change of binding energy between faces includes that of their potentials, and spectra wouldn't show it as it stands. Members can differ in their site and coverage, and their own records have the known errors."], "members": [{"member": "Ti(NMe2)4", "note": "3d5/2 of surface Mo bonded to O and 10 Mo, and to N of the species; its sort is unchecked against measurements", "r²SCAN": 0.31, "RPBE": 0.26, "PBEsol": 0.26}, {"member": "Zr(NMe2)4", "note": "3d5/2 of surface Mo bonded to O and 10 Mo, and to N of the species; its own record has a doubt; its sort is unchecked against measurements", "r²SCAN": 0.29, "RPBE": 0.24, "PBEsol": 0.24}, {"member": "Sn(NMe2)4", "note": "3d5/2 of surface Mo bonded to O and 10 Mo, and to N of the species; its sort is unchecked against measurements", "r²SCAN": 0.22, "RPBE": 0.17, "PBEsol": 0.17}, {"member": "Hf(NMe2)4", "note": "3d5/2 of surface Mo bonded to O and 10 Mo, and to N of the species; its own record has a doubt; its sort is unchecked against measurements", "r²SCAN": 0.2, "RPBE": 0.15, "PBEsol": 0.16}], "agreement": {"margin": 0.1, "all methods": {"on_each_member's_sign": {"agree": 4, "disagree": 0}, "on_each_pair's_order": {"agree": 0, "disagree": 0, "too_close_to_tell": 6}}, "RPBE against r²SCAN": {"on_each_member's_sign": {"agree": 4, "disagree": 0}, "on_each_pair's_order": {"agree": 1, "disagree": 0, "too_close_to_tell": 5}, "mean_difference": -0.05, "mean_absolute_difference_as_percent_of_the_mean_size": 19.6, "mean_absolute_difference_in_changes_between_members_as_percent_of_their_mean_size": null}, "PBEsol against r²SCAN": {"on_each_member's_sign": {"agree": 4, "disagree": 0}, "on_each_pair's_order": {"agree": 0, "disagree": 0, "too_close_to_tell": 6}, "mean_difference": -0.0475, "mean_absolute_difference_as_percent_of_the_mean_size": 18.6, "mean_absolute_difference_in_changes_between_members_as_percent_of_their_mean_size": null}}}]}